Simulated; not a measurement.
{"formula": "NaTl3U2Te6", "space_group": "C2/m", "property": "Bader charges", "method": {"name": "r²SCAN+rVV10, with Bader's analysis of the density", "program": "our DFT code", "known_error": "In our tests on over 100 crystals, our DFT code's and VASP's mean charges of an element differed by 0.01 e in the median, and by about 0.3 e at most, in perchlorates, where our DFT code's match a calculation with all the electrons."}, "notes": ["A Bader charge is not an oxidation state: in a salt it's usually smaller, and in an alloy it also counts how the atoms share the space.", "Our own script averages the atoms' charges, and gives any maximum of the density on a bond between two like atoms of a non-metal or metalloid to those atoms.", "Electrons between the atoms, as in an electride, count as an atom's unless the density has a maximum there.", "The values leave out spin–orbit coupling.", "The remaining notes are on the crystal's structure and ground state.", "A partly filled 5f shell has several states in r²SCAN, and a calculation can end in one that is up to 0.1 eV per atom above the lowest, with another gap and another ranking of the magnetic orders. In our tests, r²SCAN's volumes for metals with moments on uranium ran from 4% too small to 7% too large.", "DFT can miss strong correlation in the 5f bands of uranium, so the real states at the Fermi level may be quite different.", "r²SCAN+rVV10 can give a metal moments that are too large, or that the real one lacks, and can choose the wrong order."], "caution": "The crystal's structure or ground state is in some doubt; see the notes after the results.", "values": {"mean_charges_e": {"Na": 0.85, "Tl": 0.48, "U": 1.73, "Te": -0.96}, "mean_basin_volumes_Å3": {"Na": 10.2, "Tl": 32.3, "U": 23.1, "Te": 44.0}}, "structure": {"cell": {"a": 7.741, "b": 13.341, "c": 8.464, "beta": 107.35}, "sites": [["Na", "2a", 0, 0, 0], ["Tl", "2d", 0, 0.5, 0.5], ["Tl", "4h", 0, 0.1587, 0.5], ["U", "4g", 0, 0.3321, 0], ["Te", "4i", 0.2804, 0, 0.7886], ["Te", "8j", 0.2492, 0.3231, 0.7776]], "relaxed_in": "r²SCAN+rVV10", "starting_structure": "a calculated one from the Alexandria database"}, "ground_state": {"method": "r²SCAN+rVV10", "program": "our DFT code", "energy_above_hull_meV_per_atom": 0, "magnetic_order": "ferromagnetic", "kind_of_order_is_decided_in_this_method": false}, "notes_on_the_results": {"notes": ["The remaining notes are on the crystal's structure and ground state.", "The ground state's moments on uranium are the spins alone, without the orbital moments that spin–orbit coupling brings. The real moments on uranium, and their order, may be quite different, and in many such metals they vanish.", "The magnetic order is undecided, since an order that lay near or below parallel spins in rougher runs has no final run on this structure.", "The gap depends on the magnetic order: on the k-points of the final runs in r²SCAN+rVV10, an order with opposed spins at +6.1 meV per U has a gap of about 0.4 eV, where the given order has none.", "The ground state's bands, in r²SCAN+rVV10, touch or overlap only slightly, and that functional can close a real gap."]}, "run_times": {"this_property": ["Our DFT code, r²SCAN+rVV10 single point with Bader charges, with its SCF unconverged (24 atoms, 120 k-points, spin-polarised): 40 min on 16 vCPUs (Intel Xeon).", "Our DFT code, r²SCAN+rVV10 single point with Bader charges (24 atoms, 120 k-points, spin-polarised): 40 min on 32 vCPUs (Intel Xeon).", "Together these used 32 vCPU-hours."]}}